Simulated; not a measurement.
{"material": "amorphous SiO₂/largely crystalline HfO₂ with an oxide layer of 50% Ba and 50% Y, at 3.6×10¹⁴ cations/cm²", "family": "thinner and thicker dipole layers between amorphous silica and largely crystalline hafnia", "design": {"dopant": "Y", "codopant": "Ba", "share": 50, "cations": 4}, "added_cations_1e14_per_cm2": {"Ba": 1.81, "Y": 1.81}, "method": "Learned potentials made this structure. NEP89 quenched the two films, and PET-MAD relaxed them, and then, with every mass set to 25 u, melted the middle of the stack at 5000 K, held it at 3200 K for 4.5 ps, cooled it to 1400 K in 9 ps and then to 100 K, and relaxed it. r²SCAN at 500 eV (PAW, Γ point, dipole correction) then relaxed it for up to 12 steps, towards 0.12 eV/Å. Atoms tagged 0 stayed where the potentials put them, and those tagged 2 moved as one body. The undoped stacks' and crystalline oxides' values were calculated beforehand in the DFT code, with the same PAW files. A threshold shift is the vacuum step of a blank, which is the same stack with a layer of HfO₂, less this stack's. The blank's layer has as many cations as this one. What HSE06 adds to the blank is taken from a blank with eight. No cell was tested for whether bonds still join the silica to the hafnia.", "check_against_measurements": "At this dose the method failed its check. With La, Al and Y, mean shifts from the blank were 0.165 V off, where predicting no shift gives 0.166, though the three came out in the measured order. From the stack with no layer, which wasn't the check's zero, they were 0.05 V off. The measured values were interpolated or scaled from other doses, and the other elements and quantities are unchecked at this one. No measured shift was compared for Ba. Measured with Y alone, in other stacks: −0.14 V for 0.1 nm of its oxide, and −0.22 V for 0.7 nm (Zheng et al., IEEE Transactions on Electron Devices, 2022).", "limits": "There is no silicon channel, gate metal or fixed charge, and the layer was put at the interface by hand. The potentials have no explicit long-range electrostatics. PET-MAD's energies favour large dipoles more than r²SCAN's do, so it probably exaggerates differences between layers. The slab's free faces can set its gap. The melt's height is fixed by an assumed volume for each oxide, which the added thickness mostly repeats.", "note": "This is one small glass. Its step scatters from glass to glass by 0.6 to 1.2 V, depending on the layer, so only the mean of many is a prediction. A state's shares are as the DFT code divides it among the atoms, and another division would give other shares.", "zero_of_the_shifts": "The blank only adds HfO₂ to HfO₂, which should shift nothing, yet its vacuum step lies 0.21 ± 0.05 V from that of the stack with no layer, for an unknown cause. So the zero of these shifts is unsure by about that much, and those from the blank were mostly more negative than the measured ones.", "threshold_shift_of_all_cells_V": {"mean": -0.535, "standard_error": 0.074, "cells": 128, "mean_from_the_stack_with_no_layer": -0.322}, "r2SCAN": {"vacuum_step_hafnia_less_silica_eV": -1.781, "slab_gap_eV": 3.743, "highest_filled_state_shares": {"O": 0.94, "Si": 0.06, "Hf": 0.0, "Ba": 0.0, "Y": 0.0}, "lowest_empty_state_shares": {"O": 0.39, "Si": 0.0, "Hf": 0.6, "Ba": 0.0, "Y": 0.0}, "threshold_shift_V": 0.079, "largest_force_left_eV_per_angstrom": 0.103, "dopants": {"Ba": {"effective_coordination_number": 7.43, "oxygen_bond_angstrom": 2.814, "share_of_its_oxygens_on_Si": 0.69, "share_of_its_oxygens_on_Hf": 0.56}, "Y": {"effective_coordination_number": 5.41, "oxygen_bond_angstrom": 2.253, "share_of_its_oxygens_on_Si": 0.36, "share_of_its_oxygens_on_Hf": 0.73}}, "Si_O_Si_bridges": 44, "oxygens_on_one_Si": 9, "O_O_bonds": 0}, "structure_from_the_learned_potentials": {"cell_angstrom": [10.5, 10.5, 27.0], "elements": "O Si Si O O Si Si O O Si O O Si O O O O O Si O O O O O O O O O Si O O Si O O O Si Si O O O Si O O O Si O O Si O O Si Si Si O Si O O O O Si O O Si Si Si O Si Si O O O O O O Hf O Hf Hf O O O O Hf Hf O Hf O O O O O O Hf Hf O O Hf Hf O O Hf O O Hf Hf O O O O Hf Hf O O Hf O O Hf O O O O O Hf O O Hf O Hf O Hf O O O O Hf O O O Hf O O O O Hf Ba Y Ba O O Y O O O", "tags": "011101000001011010001111010101010000000011110111101000111001010111011001112211222121221112221211221122122221111211211122121212111222221211221121111111111", "positions_angstrom": [[0.079, 10.281, 7.496], [8.401, 2.928, 12.57], [8.076, 5.227, 10.942], [0.902, 3.478, 9.653], [1.404, 2.57, 7.292], [6.853, 3.801, 8.78], [5.028, 10.358, 6.861], [2.867, 2.865, 5.182], [10.083, 4.404, 7.516], [9.795, 4.608, 5.905], [2.537, 8.238, 8.265], [8.163, 4.135, 9.737], [1.362, 2.436, 5.671], [9.753, 8.322, 12.376], [7.174, 1.993, 12.061], [9.0, 10.304, 5.337], [9.379, 6.153, 10.998], [5.268, 10.115, 8.44], [1.043, 3.939, 8.092], [8.203, 4.44, 5.553], [10.399, 9.35, 9.5], [6.596, 5.968, 10.933], [1.316, 1.401, 11.393], [1.098, 7.434, 10.36], [4.459, 1.349, 6.557], [8.917, 2.715, 14.067], [0.972, 0.906, 5.281], [5.819, 8.006, 9.664], [0.024, 10.211, 5.859], [3.417, 4.906, 12.317], [4.045, 9.175, 6.328], [5.892, 1.815, 11.062], [6.815, 3.069, 7.336], [0.403, 8.743, 5.338], [2.076, 5.134, 7.697], [9.358, 0.05, 8.549], [3.682, 5.298, 7.919], [0.218, 3.483, 5.144], [10.279, 6.094, 5.455], [7.656, 1.917, 5.218], [5.687, 6.374, 9.598], [8.466, 9.778, 14.464], [7.923, 4.48, 12.392], [5.806, 0.182, 10.772], [0.621, 7.326, 6.078], [4.167, 5.714, 9.471], [4.517, 2.357, 11.801], [6.343, 9.607, 9.545], [7.92, 9.7, 9.331], [2.228, 7.192, 5.867], [8.54, 8.449, 13.493], [4.264, 2.882, 6.028], [7.805, 0.562, 6.082], [8.265, 0.832, 7.627], [0.254, 2.177, 10.465], [6.018, 2.761, 9.739], [6.399, 5.367, 8.494], [6.435, 10.212, 6.078], [4.238, 3.925, 7.286], [2.668, 6.196, 13.113], [4.31, 6.599, 7.166], [1.086, 6.367, 12.652], [3.308, 7.849, 6.876], [3.873, 3.431, 12.877], [0.906, 8.228, 8.898], [9.794, 1.347, 9.498], [7.058, 3.302, 5.766], [0.07, 7.104, 11.602], [3.612, 7.457, 12.865], [5.545, 3.432, 5.149], [0.199, 7.421, 7.662], [9.78, 2.746, 11.716], [4.187, 1.699, 16.201], [2.034, 3.701, 17.325], [4.438, 3.4, 20.33], [0.556, 3.403, 21.805], [5.95, 8.834, 17.796], [3.538, 6.965, 16.322], [5.853, 5.155, 19.847], [3.324, 5.15, 20.042], [2.998, 10.399, 21.853], [6.949, 8.515, 13.01], [7.101, 1.65, 21.431], [3.294, 3.371, 15.687], [8.575, 5.151, 20.042], [7.102, 8.649, 21.431], [9.948, 6.878, 18.209], [4.625, 10.301, 18.162], [10.18, 5.234, 16.098], [8.247, 6.899, 21.854], [5.807, 3.403, 21.802], [5.851, 1.653, 19.845], [5.892, 4.867, 17.729], [1.853, 8.648, 21.432], [2.555, 2.902, 13.683], [4.695, 3.306, 18.284], [1.852, 5.149, 21.433], [4.439, 6.901, 20.332], [8.591, 7.067, 14.356], [1.625, 1.898, 15.703], [1.852, 1.65, 21.431], [0.556, 10.403, 21.804], [7.229, 0.015, 18.163], [9.69, 3.4, 20.331], [9.688, 6.902, 20.331], [0.556, 6.905, 21.807], [0.602, 1.654, 19.847], [2.526, 8.693, 16.112], [2.043, 6.787, 17.67], [0.768, 5.153, 17.789], [8.978, 6.907, 16.333], [3.325, 8.649, 20.042], [10.013, 10.367, 18.227], [8.617, 10.227, 16.63], [8.248, 10.399, 21.853], [7.648, 8.348, 16.873], [2.816, 0.126, 15.497], [6.966, 3.112, 17.297], [2.997, 6.897, 21.855], [3.324, 1.652, 20.041], [7.453, 5.547, 16.573], [8.574, 8.651, 20.042], [6.07, 9.636, 14.527], [2.998, 3.4, 21.856], [4.856, 3.672, 14.133], [9.688, 10.401, 20.329], [1.915, 0.099, 17.511], [5.749, 1.512, 17.642], [9.61, 1.501, 16.334], [4.437, 10.401, 20.33], [5.806, 10.405, 21.803], [0.603, 5.155, 19.848], [8.574, 1.652, 20.041], [5.806, 6.904, 21.806], [1.011, 8.766, 17.689], [0.603, 8.654, 19.847], [10.147, 8.695, 16.269], [4.355, 10.378, 14.075], [7.103, 5.149, 21.432], [5.853, 8.654, 19.848], [4.907, 6.971, 18.092], [9.986, 3.453, 18.163], [8.248, 3.399, 21.855], [0.685, 1.713, 17.597], [5.979, 6.044, 13.713], [0.651, 1.748, 13.57], [2.968, 9.757, 11.811], [1.623, 10.424, 13.945], [4.496, 5.072, 16.33], [8.726, 3.538, 16.167], [2.715, 5.862, 14.746], [6.629, 0.451, 15.893], [5.224, 8.251, 15.77]]}, "structure_after_r2SCAN": {"cell_angstrom": [10.5, 10.5, 27.0], "elements": "O Si Si O O Si Si O O Si O O Si O O O O O Si O O O O O O O O O Si O O Si O O O Si Si O O O Si O O O Si O O Si O O Si Si Si O Si O O O O Si O O Si Si Si O Si Si O O O O O O Hf O Hf Hf O O O O Hf Hf O Hf O O O O O O Hf Hf O O Hf Hf O O Hf O O Hf Hf O O O O Hf Hf O O Hf O O Hf O O O O O Hf O O Hf O Hf O Hf O O O O Hf O O O Hf O O O O Hf Ba Y Ba O O Y O O O", "tags": "011101000001011010001111010101010000000011110111101000111001010111011001112211222121221112221211221122122221111211211122121212111222221211221121111111111", "positions_angstrom": [[0.079, 10.281, 7.496], [8.517, 2.721, 12.473], [8.168, 5.065, 10.898], [0.95, 3.445, 9.641], [1.404, 2.57, 7.292], [6.88, 3.719, 8.787], [5.028, 10.358, 6.861], [2.867, 2.865, 5.182], [10.083, 4.404, 7.516], [9.795, 4.608, 5.905], [2.537, 8.238, 8.265], [8.22, 3.988, 9.693], [1.362, 2.436, 5.671], [9.984, 8.056, 12.269], [7.29, 1.81, 11.939], [9.0, 10.304, 5.337], [9.509, 5.921, 10.931], [5.268, 10.115, 8.44], [1.043, 3.939, 8.092], [8.203, 4.44, 5.553], [10.505, 9.345, 9.532], [6.705, 5.847, 10.902], [1.434, 1.262, 11.257], [1.182, 7.273, 10.242], [4.459, 1.349, 6.557], [9.005, 2.363, 13.944], [0.972, 0.906, 5.281], [5.907, 7.909, 9.576], [0.024, 10.211, 5.859], [3.583, 4.572, 12.088], [4.045, 9.175, 6.328], [5.993, 1.616, 10.972], [6.815, 3.069, 7.336], [0.403, 8.743, 5.338], [2.076, 5.134, 7.697], [9.358, 0.05, 8.549], [3.682, 5.298, 7.919], [0.218, 3.483, 5.144], [10.279, 6.094, 5.455], [7.656, 1.917, 5.218], [5.755, 6.283, 9.596], [8.666, 9.386, 14.288], [8.018, 4.273, 12.33], [5.966, -0.014, 10.728], [0.621, 7.326, 6.078], [4.216, 5.679, 9.463], [4.567, 2.006, 11.669], [6.415, 9.496, 9.445], [7.995, 9.585, 9.198], [2.228, 7.192, 5.867], [8.731, 8.079, 13.313], [4.264, 2.882, 6.028], [7.805, 0.562, 6.082], [8.265, 0.832, 7.627], [0.356, 2.098, 10.406], [6.063, 2.634, 9.705], [6.447, 5.286, 8.492], [6.435, 10.212, 6.078], [4.238, 3.925, 7.286], [2.898, 5.932, 12.807], [4.31, 6.599, 7.166], [1.284, 6.035, 12.46], [3.308, 7.849, 6.876], [3.972, 3.121, 12.713], [0.93, 8.198, 8.887], [9.8, 1.325, 9.491], [7.058, 3.302, 5.766], [0.246, 6.829, 11.489], [3.807, 7.173, 12.405], [5.545, 3.432, 5.149], [0.199, 7.421, 7.662], [9.921, 2.632, 11.675], [4.445, 1.189, 15.964], [2.318, 3.258, 17.124], [4.746, 2.896, 20.086], [0.864, 2.899, 21.56], [6.239, 8.357, 17.559], [3.808, 6.548, 16.108], [6.161, 4.651, 19.603], [3.631, 4.646, 19.798], [3.306, 9.895, 21.609], [7.159, 8.147, 12.794], [7.409, 1.145, 21.186], [3.575, 2.88, 15.529], [8.883, 4.646, 19.798], [7.41, 8.145, 21.187], [10.221, 6.395, 17.961], [4.905, 9.811, 17.936], [10.452, 4.761, 15.857], [8.555, 6.394, 21.61], [6.114, 2.899, 21.558], [6.158, 1.149, 19.601], [6.132, 4.397, 17.49], [2.16, 8.144, 21.188], [2.675, 2.626, 13.565], [4.941, 2.817, 18.022], [2.16, 4.645, 21.189], [4.747, 6.396, 20.088], [8.78, 6.67, 14.129], [1.89, 1.441, 15.52], [2.16, 1.145, 21.186], [0.864, 9.899, 21.56], [7.51, -0.462, 17.94], [9.997, 2.896, 20.086], [9.996, 6.398, 20.087], [0.864, 6.4, 21.562], [0.909, 1.15, 19.603], [2.763, 8.239, 15.861], [2.31, 6.324, 17.439], [1.042, 4.69, 17.55], [9.246, 6.428, 16.072], [3.632, 8.145, 19.798], [10.29, 9.869, 17.98], [8.874, 9.751, 16.403], [8.556, 9.895, 21.609], [7.946, 7.857, 16.69], [3.025, -0.336, 15.232], [7.212, 2.641, 17.098], [3.305, 6.393, 21.611], [3.632, 1.148, 19.797], [7.706, 5.075, 16.344], [8.882, 8.147, 19.798], [6.26, 9.264, 14.269], [3.306, 2.895, 21.612], [5.019, 3.292, 13.929], [9.996, 9.897, 20.085], [2.177, -0.389, 17.276], [6.01, 1.024, 17.407], [9.887, 1.016, 16.077], [4.745, 9.897, 20.086], [6.114, 9.9, 21.559], [0.911, 4.65, 19.604], [8.882, 1.147, 19.796], [6.113, 6.399, 21.562], [1.266, 8.276, 17.432], [0.91, 8.149, 19.602], [10.412, 8.208, 16.005], [4.538, 9.959, 13.812], [7.411, 4.645, 21.188], [6.161, 8.149, 19.604], [5.21, 6.486, 17.862], [10.275, 2.964, 17.933], [8.556, 2.895, 21.611], [0.945, 1.21, 17.371], [6.11, 5.684, 13.613], [0.801, 1.411, 13.446], [3.105, 9.529, 11.49], [1.805, 10.071, 13.698], [4.711, 4.626, 16.12], [8.972, 3.077, 16.017], [3.078, 5.667, 14.436], [6.851, -0.02, 15.7], [5.483, 7.835, 15.528]]}, "run_times": ["melt and quench of 2 cells with the learned potential PET-MAD, 64 runs (153 atoms): 1,870 to 5,090 s each on 4 vCPUs (AMD EPYC, Intel Xeon).", "r²SCAN relaxation, 128 runs (153 atoms): 103 to 1,250 s each on 16 vCPUs (AMD EPYC, Intel Xeon).", "HSE06 single point, 4 runs (153 atoms): 381 to 768 s each on 16 vCPUs (AMD EPYC, Intel Xeon)."]}